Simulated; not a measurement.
{"formula": "InAlS2", "space_group": "C2/c", "property": "large polarons", "method": {"name": "r²SCAN+rVV10, by Fröhlich's model and Feynman's solution of it, from the band masses, the Born charges and the vibrations at Γ, with the response to a field in r²SCAN", "program": "dft", "known_error": "In our tests on six simple semiconductors and halides, the electrons' coupling lay within 20% of the value that follows from measurements in five (listed by Devreese, arXiv:cond-mat/0004497) and was half of it in CuCl (whose measured phonon we took from memory), and holes, edges of d or f bands and compounds of Pb, Bi or Po weren't tested."}, "notes": ["Spin–orbit coupling is left out. Where an edge is made of the levels of In, other than s levels, it can change that carrier's mass severalfold, and the other values change with the mass.", "Masses are in electron masses, at the polar phonons' energy from each band edge, and α is the Fröhlich coupling. The model leaves out short-range forces, which can trap a carrier whatever its α.", "Here k is in the reciprocal vectors of the cell that is given."], "caution": "Some of these results are doubtful; see the notes after them.", "values": {"electron_frohlich_coupling": null, "electron_polaron_binding_meV": null, "electron_polaron_mass_m_e": null, "hole_frohlich_coupling": null, "hole_polaron_binding_meV": null, "hole_polaron_mass_m_e": null, "mean_longitudinal_polar_phonon_meV": null}, "structure": {"cell": {"a": 9.876, "b": 8.133, "c": 5.87, "beta": 126.24}, "sites": [["In", "4e", 0, 0.0687, 0.25], ["Al", "4e", 0, 0.5109, 0.25], ["S", "8f", 0.1513, 0.3492, 0.64]], "relaxed_in": "r²SCAN+rVV10", "starting_structure": "a calculated one from the Alexandria database"}, "ground_state": {"method": "r²SCAN+rVV10", "program": "dft", "energy_above_hull_meV_per_atom": 62, "magnetic_order": "none"}, "notes_on_the_results": {"notes": ["A polar vibration is so soft that the coupling depends on small errors in the forces. The lowest polar one lies at 17 cm⁻¹, and its kinetic energy is 44% In, 39% S and 17% Al. Adding (2.5 meV)² to the square of each vibration's energy changes the coupling by more than our limit of 8%.", "ε∞ is 8.96 and ε₀ is too large to be sure of, and 1/ε∞ − 1/ε₀, as a mean over directions, is 0.0964. The longitudinal polar modes that screen most lie between 4 and 58 meV. One mean stands for them only roughly. Of all this, only ε∞ counts as a value.", "Electrons, at the zone-boundary point k = (0, 1, 0): the conductivity mass is 0.18, and α uses ⟨√m⟩² = 0.23. Summed over the polar modes, α is 1.66, and with a mean phonon of 14 meV the length √(ħ/2mω) is 34.9 Å. The polaron is bound by 23.2 meV, and its mass is 0.27. With the band's anisotropy, the coupling is taken to add to the polaron's mass as α = 2.18 would in a round band. By direction and band, the masses run from about 0.079 to 0.52 or more, so one mass stands for them only roughly. None of these numbers for the electrons counts as a value, since they rest on that soft vibration.", "Holes, at a point near k = (0.39, 0, −0.35): the conductivity mass is 0.57, and α uses ⟨√m⟩² = 0.58. Summed over the polar modes, α is 2.61, and with a mean phonon of 13 meV the length √(ħ/2mω) is 22.4 Å. The polaron is bound by 35.5 meV, and its mass is 0.97. None of these numbers for the holes counts as a value, since they rest on that soft vibration, and since in r²SCAN+rVV10 another valley at a point near k = (0.32, 0.64, −0.01), or a flat stretch of the band, lies within 0.05 eV of their edge, and the model leaves that out.", "The lowest vibration at Γ, at 17 cm⁻¹, is too near zero to tell whether the crystal would distort.", "With so narrow a calculated gap, ε∞ and a light band's mass can be far off, and the polarons' values with them.", "The remaining notes are on the crystal's structure and ground state.", "The crystal's relaxation began in space group P-1 with 8 atoms in the primitive cell, and ended within 0.03 Å of the higher symmetry of space group C2/c.", "The crystal lies 62 meV per atom above another structure of this formula, one from OQMD in space group I4/mcm.", "At its size, the gap in r²SCAN+rVV10 is typically 20 to 40% too narrow, by our tests, and can be under half the real one."]}, "run_times": {"this_property": ["r²SCAN+rVV10 finite-difference Γ-point phonons with their ground state, 2 runs (8 atoms): 94 s (150 k-points) and 5.1 min (576 k-points) on 16 vCPUs (Intel Xeon).", "r²SCAN DFPT permittivity and Born charges with their ground state (8 atoms, 150 k-points, 250-point k-mesh for the density and further k-points of its own for the field's response): 88 s on 16 vCPUs (Intel Xeon).", "r²SCAN+rVV10 single point with band energies, 5 runs (8 atoms, 150 k-points): from 5 s (bands at 1 k-point) to 30 s (bands at 189 k-points) on 16 vCPUs (Intel Xeon), summing to 64 s.", "Together these used 2.5 vCPU-hours."]}}